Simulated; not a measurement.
{"formula": "Na2BaPuBr8", "space_group": "P2/m", "property": "relaxed structure and formation energy", "method": {"name": "r²SCAN+rVV10", "program": "dft", "known_error": "On compounds of Pa to Cm in our tests, with or without rVV10, it missed over 50 measured formation enthalpies by 0.07 to 0.08 eV per atom and 147 volumes by 2.2% on average."}, "notes": ["The values with spin–orbit coupling rest on a further run, with no atom moved and the spins started along c. All the others leave it out. With Pa to Cm we haven't tested the coupling's effect on the formation energy against measurement, and it can differ much between functionals and between programs.", "The hull is built from a list of measured and predicted phases of these elements, in the same method. Most of those were relaxed by a learned potential and then loosely by DFT, which in a few left the potential's cell as it was.", "In our tests the cohesive energies of Th to Cm missed by up to 1 eV per atom.", "The density takes Pu's mass number as 244.", "A label such as Br1 counts that element's sites, in the structure's order.", "The formation energy is relative to bcc Na, bcc Ba, distorted δ-Pu (not its usual form, antiferromagnetic in r²SCAN+rVV10, unlike the real metal) and solid Br₂.", "Our list of phases has no other structure of this formula, so none was compared.", "A partly filled 5f shell has several states in r²SCAN, and a calculation can end in one that is up to 0.1 eV per atom above the lowest, with another gap and another ranking of the magnetic orders.", "The moments on plutonium are the spins alone, without the orbital moment, which opposes the spin and is usually as large or larger. The real moments on plutonium, and their order, may be quite different, or they may vanish.", "Plutonium has no stable isotope, so this crystal is radioactive.", "r²SCAN+rVV10 can choose the wrong magnetic order, or give one to a crystal that really has none."], "caution": "Some of these results are doubtful; see the notes after them.", "structure": {"cell": {"a": 6.825, "b": 9.123, "c": 6.674, "beta": 91.29}, "sites": [["Na", "2i", 0, 0.2422, 0], ["Ba", "1g", 0.5, 0, 0.5], ["Pu", "1h", 0.5, 0.5, 0.5], ["Br", "2m", 0.2423, 0, 0.1154], ["Br", "2n", 0.2562, 0.5, 0.1656], ["Br", "4o", 0.2544, 0.2869, 0.6495]], "relaxed_in": "r²SCAN+rVV10", "before_relaxation": {"source": "a calculated one from the Alexandria database", "space_group": "P2/m", "cell": {"a": 6.951, "b": 9.332, "c": 7.078, "beta": 90.82}, "sites": [["Na", "2i", 0, 0.236, 0], ["Ba", "1g", 0.5, 0, 0.5], ["Pu", "1h", 0.5, 0.5, 0.5], ["Br", "2m", 0.2203, 0, 0.1521], ["Br", "2n", 0.2523, 0.5, 0.1926], ["Br", "4o", 0.276, 0.2875, 0.6644]]}}, "values": {"formation_energy_eV_per_atom": -1.825, "energy_above_hull_meV_per_atom": 74, "cohesive_energy_eV_per_atom": 3.5, "band_gap_eV": 0.16, "gap_is_direct": false, "least_direct_gap_eV": 0.25, "density_g_per_cm3": 4.26, "volume_Å3_per_atom": 34.62, "magnetic_order": "ferromagnetic", "kind_of_order_is_decided_in_this_method": false, "net_moment_μB_per_formula_unit": 4.0, "formation_energy_with_spin_orbit_eV_per_atom": -1.83, "band_gap_with_spin_orbit_eV": 0.21, "dimensions_of_bonding": 3, "is_polar": false, "nearest_neighbours_Å": {"Pu–Br": 2.75, "Na–Br": 2.85, "Ba–Br": 3.08}, "neighbours": {"Na": "6 Br (2 at 2.85, 2 at 2.97 and 2 at 3.12 Å) [NaBr₆ octahedron, angles 79 to 104°]", "Ba": "6 Br (2 at 3.08 and 4 at 3.28 Å) [BaBr₆ octahedron, angles 74 to 106°]", "Pu": "6 Br (2 at 2.75 and 4 at 2.77 Å) [PuBr₆ octahedron, angles 86 to 94°]", "Br1": "2 Na at 2.85 Å and 1 Ba at 3.08 Å", "Br2": "1 Pu at 2.75 Å and 2 Na at 3.12 Å", "Br3": "1 Pu at 2.77 Å, 1 Na at 2.97 Å and 1 Ba at 3.28 Å"}, "lowest_mixture_of_other_formulas": [{"formula": "Na2PuBr6", "space_group": "Pnnm", "share_of_atoms": 0.75, "formation_energy_eV_per_atom": -1.68, "structure_is_from": "Alexandria"}, {"formula": "BaBr2", "space_group": "Pnma", "share_of_atoms": 0.25, "formation_energy_eV_per_atom": -2.556, "structure_is_from": "the Materials Project"}], "energy_above_that_mixture_meV_per_atom": 74}, "notes_on_the_results": {"notes": ["DFT reaches this structure both by itself and after a learned potential has taken the relaxation's first steps. No distortion of lower symmetry was looked for, except any that an order of spins or orbitals brings, so the crystal may be unstable against one.", "The lowest orders that were compared lie within 1 meV per magnetic atom of each other, so in this method the crystal would order only below about 10 K, if at all, unless other pairs of spins couple more strongly.", "Through its 6 Br, Na shares edges with 2 Na, and corners with 4 Ba and 4 Pu. Through its 6 Br, Ba shares edges with 2 Pu, and corners with 8 Na. Through its 6 Br, Pu shares edges with 2 Ba, and corners with 8 Na.", "The magnetic order is undecided, since the lowest states are too close to rank with confidence.", "The band gap is indirect, from Γ to the zone-boundary point k = (0.5, 0.5, 0). Both edges of the gap belong to the majority spin. The least direct gap within one spin lies at the zone-boundary point k = (0, 0.5, 0). r²SCAN puts the filled 5f levels of plutonium too high and the empty ones too low, so the real gap may be much wider than r²SCAN's, as it was by 1.5 to 2 eV in our tests of three dioxides. Here k is in the reciprocal axes of the conventional cell.", "Spin–orbit coupling changes the gap by at most a third, and on average narrows the direct gaps by under a third of the least one, so the bands are taken not to be inverted by it."]}, "run_times": {"relaxation_and_ground_state": ["The learned potential PET-OMat, first guess at the structure, which DFT may not use (12 atoms): 12 s on 4 vCPUs (AMD EPYC).", "r²SCAN+rVV10 single point, 2 runs (12 atoms, 24 k-points, spin-polarised): 77 s to 2.0 min each on 4 vCPUs (Intel Xeon).", "r²SCAN+rVV10 single point, 19 runs (spin-polarised): from 19 s (12 atoms, 72 k-points, light settings) to 4.0 min (12 atoms, 128 k-points) on 16 vCPUs, summing to 27 min.", "r²SCAN+rVV10 relaxation, 8 runs (spin-polarised): from 2.7 min (12 atoms, 54 k-points, 6 steps) to 23 min (12 atoms, 48 k-points, 18 steps) on 16 vCPUs (Intel Xeon), summing to 75 min.", "r²SCAN+rVV10 single point with band energies, 3 runs (12 atoms, spin-polarised): from 54 s (36 k-points, bands at 15 k-points) to 4.9 min (96 k-points, bands at 15 k-points) on 16 vCPUs (Intel Xeon), summing to 7.1 min.", "r²SCAN+rVV10+SOC single point with band energies, 2 runs (12 atoms, 36 k-points): 7.6 min (bands at 15 k-points) and 12 min (with a search for the band edges over many further k-points) on 16 vCPUs (Intel Xeon).", "Together these used 34 vCPU-hours."]}}